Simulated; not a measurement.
{"formula": "Bi2AuO5", "space_group": "P4/ncc", "property": "band gap", "method": {"name": "HSE06, without phonons or spin–orbit coupling, but for the values that name the coupling", "program": "dft", "known_error": "In our tests HSE06 closed several narrow gaps, of up to 0.3 eV, and an optical one of 0.75 eV. A zero can also be false where the real crystal has a lower symmetry."}, "notes": ["The calculation keeps the crystal's symmetry, so it could miss a gap that needs orbitals or charges to order, or atoms to pair."], "values": {"band_gap_eV": 0.0, "band_gap_with_spin_orbit_eV": 0.0}, "structure": {"origin_choice": 2, "cell": {"a": 8.665, "c": 5.772}, "sites": [["Bi", "8f", 0.1026, 0.8974, 0.25], ["Au", "4c", 0.25, 0.25, 0.102], ["O", "4b", 0.75, 0.25, 0], ["O", "16g", 0.0358, 0.171, 0.1151]], "relaxed_in": "r²SCAN", "starting_structure": "a calculated one from the Materials Project"}, "ground_state": {"method": "r²SCAN", "program": "dft", "energy_above_hull_meV_per_atom": 27, "band_gap_eV": 0.0, "band_gap_with_spin_orbit_eV": 0.0, "magnetic_order": "none"}, "notes_on_the_results": {"notes": ["When HSE06 is made self-consistent with spin–orbit coupling, there is still no gap.", "The remaining notes are on the crystal's structure and ground state.", "The ground state's Fermi level lies about 0.6 eV below a gap of about 1.1 eV, with 4 holes between them for every 32 atoms."]}, "run_times": {"this_property": ["HSE06 single point with band energies (32 atoms, 54 k-points, bands at 8 k-points): 75 s on 32 vCPUs (Intel Xeon).", "r²SCAN+SOC single point with band energies (32 atoms, 72 k-points, with a search for the band edges over many further k-points): 79 s on 16 vCPUs (Intel Xeon).", "HSE06+SOC single point with band energies (32 atoms, 54 k-points, bands at 1 k-point): 45 min on 8 vCPUs (Intel Xeon).", "Together these used 7.0 vCPU-hours."]}}